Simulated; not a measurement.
{"material": "Al0.75Sc0.25N with C on 2.08% of the anion sites and O on 2.08% of the anion sites, stress-free", "series": ["Wurtzites with 1 C on anion sites and 1 O on anion sites, in a cell of 48 formula units, stress-free: the host changes", "Al0.75Sc0.25N with n C on anion sites and n O on anion sites, in a cell of 48 formula units, stress-free: the number n changes"], "method": "Plane-wave PAW DFT in our DFT code, with static nuclei, in a neutral periodic cell of 48 formula units, Al36Sc12CN46O. Structures were searched with the learned potential PET-MAD, which also proposed the steps, and relaxed on r²SCAN+rVV10's forces at the k-point (¼, ¼, ¼). Values in r²SCAN, PBEsol and LDA are each relaxed again in that functional, on its own lattice, and HSE06's are single points on the r²SCAN+rVV10 structures. Energies, gaps and charges are taken on four k-points that include Γ, after a search for lower electronic states, which also tries spin in the main method, and in the others if the gap is narrow. A gap is between the last filled and the first empty level there, a defect's included. The smooth cutoff is centred at 570 eV, or 510 eV in HSE06. The cell's size and c/a are free, and it keeps its hexagonal shape. The cations are in one fixed quasi-random arrangement. Coordinations are Hoppe's effective ones, with their weighted bond lengths. The dopants' and vacancies' sites aren't searched again in the reversed state, so it can differ in energy. Uniform reversal is a climbing elastic band on which the columns of atoms along c are held in step. The atoms are otherwise free. A barrier is its top over the starting state. That top wasn't tested for a second unstable direction, so a lower way may lie beside it. The polarisation is half the charge that a reversal moves along c, by Berry phases. Those phases, and the images' and the reversed state's energies, are at (¼, ¼, ¼). The steepest slope is the field along c at which the band's own path would run downhill throughout. Nothing is relaxed in a field, so it only estimates the intrinsic coercive field. Real films switch by nuclei and moving walls, at lower fields. The free path holds no atoms, and its barrier depends on the cell's size. It was searched with PET-MAD, on which its way between the saddles rests. The other methods have only the saddle that is highest in the main one.", "known_errors": ["The checks against measurements give mean differences, for r²SCAN+rVV10 unless another method is named. Our marks were set beforehand. A value's is in brackets, and changes between compositions or stresses have to be within 50% of their size, with 80% going the right way.", "The polarisation, against the remanent one of AlScN, AlBN, AlYN, AlGdN, GaScN and ZnMgO films: 7% off on 15 values (mark 10%); the changes are 37% off; 6 of 6 go the right way. This met our marks.", "The steepest slope of a uniform reversal's energy against its polarisation, in stress-free cells, against alloy films' coercive fields: 4.0 times as large on 9 values (mark 50%). This missed our marks. In clamped AlScN it's 6 times. Films switch by nuclei and moving walls.", "That slope's relative changes, against those of coercive fields: the changes are 39% off; 12 of 14 go the right way. This met our marks.", "Barriers have no measured values. Other dopants weren't checked, nor the effects of vacancies.", "VASP's r²SCAN+rVV10 differs by 1% on 6 barriers (of 228 meV per formula unit on average).", "In undoped crystals, on 24 barriers (of 409 meV per formula unit on average), the differences from the RPA are 3% for r²SCAN+rVV10, 4% for r²SCAN, 8% for PBEsol, 4% for LDA and 2% for HSE06.", "The free path is searched twice, the second time harder, and the lower sound one is kept. ", "Our DFT code warns that the Berry phases' mesh is coarse, but 2×2×4 k-points changed 7 polarisations by 0.2% at most.", "Another quasi-random arrangement of the dopants changed 12 uniform barriers by 4% on average, and 19 meV per formula unit at most."], "starting_state": {"r²SCAN+rVV10": {"a_A": 3.229, "c_A": 4.971, "c_over_a": 1.54, "mean_u": 0.3939, "least_and_most_buckling_of_a_column_A": [0.28, 0.61], "volume_per_cation_site_A3": 22.44, "by_element": {"Al": {"coordination": 4.0, "bond_A": 1.902, "bader_charge_e": 2.49}, "Sc": {"coordination": 4.0, "bond_A": 2.08, "bader_charge_e": 1.89}, "N": {"coordination": 3.8, "bond_A": 1.928, "bader_charge_e": -2.35}, "O": {"coordination": 3.7, "bond_A": 1.955, "bader_charge_e": -1.63}, "C": {"coordination": 4.0, "bond_A": 2.013, "bader_charge_e": -2.82}}}, "gap_eV": {"r²SCAN+rVV10": 3.04, "HSE06": 3.88}}, "uniform_reversal": {"by the layered hexagonal structure": {"motion": "Each buckled layer flattens, and buckles the other way.", "barrier_meV_per_formula_unit": {"r²SCAN+rVV10": 115.4, "r²SCAN": 124.7, "PBEsol": 83.1, "LDA": 77.7, "HSE06": 113.3}, "polarisation_uC_per_cm2": {"r²SCAN+rVV10": 113.0, "r²SCAN": 113.5, "PBEsol": 111.4, "LDA": 112.3}, "steepest_slope_as_a_field_there_and_back_MV_per_cm": {"r²SCAN+rVV10": [16.2, 15.8], "r²SCAN": [17.4, 16.9], "PBEsol": [12.4, 12.1], "LDA": [12.0, 11.8]}, "reversed_state's_energy_meV_per_formula_unit": {"r²SCAN+rVV10": 6.3, "r²SCAN": 6.2, "PBEsol": 5.4, "LDA": 5.7}, "r²SCAN+rVV10": {"anions'_mean_travel_against_the_cations_A": 1.055, "effective_charge_of_an_anion_over_that_travel_e": -3.0, "images": {"charge_switched_uC_per_cm2": [0.0, 7.7, 19.0, 35.4, 58.8, 90.1, 116.7, 140.3, 170.0, 192.0, 207.6, 218.4, 226.0], "energy_meV_per_formula_unit": [0.0, 7.8, 31.5, 67.3, 100.6, 112.6, 112.5, 115.0, 101.5, 68.9, 35.6, 13.7, 6.3], "largest_force_left_eV_per_A": 0.05}}, "top": {"r²SCAN+rVV10": {"a_A": 3.373, "c_A": 4.339, "c_over_a": 1.286, "mean_u": 0.5237, "least_and_most_buckling_of_a_column_A": [-0.12, -0.04], "volume_per_cation_site_A3": 21.38, "by_element": {"Al": {"coordination": 4.3, "bond_A": 1.948, "bader_charge_e": 2.51}, "Sc": {"coordination": 4.8, "bond_A": 2.107, "bader_charge_e": 1.88}, "N": {"coordination": 4.3, "bond_A": 1.978, "bader_charge_e": -2.36}, "O": {"coordination": 3.4, "bond_A": 1.951, "bader_charge_e": -1.6}, "C": {"coordination": 4.8, "bond_A": 2.027, "bader_charge_e": -2.78}}}, "gap_eV": {"r²SCAN+rVV10": 1.97, "HSE06": 2.84}}}}, "lowest_free_path_found": {"search": "PET-MAD relaxed 10 paths, towards 1 reversed state. The one that was kept, by its r²SCAN+rVV10 top, began as the route by the layered hexagonal structure, taken by single columns. It has 19 high summits in PET-MAD, of which r²SCAN+rVV10 refined 1.", "barrier_meV_per_formula_unit": {"r²SCAN+rVV10": 69.0, "r²SCAN": 66.9, "PBEsol": 64.7, "LDA": 66.5, "HSE06": 65.7}, "r²SCAN+rVV10": {"barrier_eV_per_cell": 3.31, "barrier_over_the_lowest_uniform_one": 0.6, "columns_at_the_top": {"under a fifth of the way": 16, "on their way": 1, "over four fifths of the way": 7}}, "top": {"r²SCAN+rVV10": {"a_A": 3.249, "c_A": 4.964, "c_over_a": 1.528, "mean_u": 0.465, "least_and_most_buckling_of_a_column_A": [-0.58, 0.6], "volume_per_cation_site_A3": 22.68, "by_element": {"Al": {"coordination": 3.9, "bond_A": 1.897, "bader_charge_e": 2.5}, "Sc": {"coordination": 4.0, "bond_A": 2.082, "bader_charge_e": 1.89}, "N": {"coordination": 3.8, "bond_A": 1.925, "bader_charge_e": -2.35}, "O": {"coordination": 3.7, "bond_A": 1.95, "bader_charge_e": -1.62}, "C": {"coordination": 4.0, "bond_A": 2.012, "bader_charge_e": -2.82}}}, "gap_eV": {"r²SCAN+rVV10": 2.94, "HSE06": 3.79}}}, "changes": {"from": "AlN with Sc on 25% of the cation sites, stress-free", "the barrier to uniform reversal by the layered hexagonal structure, in meV per formula unit": {"r²SCAN+rVV10": -2.0, "r²SCAN": -2.1, "PBEsol": -2.3, "LDA": -2.1, "HSE06": -2.0, "methods_agree_on_the_sign": "too close to tell"}, "the barrier on the lowest free path found, in meV per formula unit": {"r²SCAN+rVV10": -6.2, "r²SCAN": -6.3, "PBEsol": -6.7, "LDA": -6.9, "HSE06": -6.6, "methods_agree_on_the_sign": "yes"}, "the polarisation that reverses by the layered hexagonal structure, in μC/cm²": {"r²SCAN+rVV10": -3.9, "r²SCAN": -3.8, "PBEsol": -4.2, "LDA": -4.3, "methods_agree_on_the_sign": "yes"}}, "r²SCAN+rVV10_structure_at_the_top_by_the_layered_hexagonal_structure": {"cell_A": [[10.119, 0.0, 0.0], [0.0, 11.684, 0.0], [0.0, 0.0, 8.678]], "fractional_positions": {"Al": "0.9938 0.0057 0.9690; 0.1569 0.2543 0.9699; 0.9988 0.1650 0.2179; 0.1631 0.4157 0.2136; 0.9932 0.0036 0.4642; 0.1584 0.2518 0.4634; 0.9966 0.1669 0.7159; 0.1555 0.4159 0.7193; 0.9971 0.4990 0.9639; 0.9976 0.6669 0.2219; 0.1590 0.9212 0.2390; 0.9977 0.5001 0.4692; 0.1574 0.7509 0.4630; 0.9949 0.6656 0.7119; 0.1565 0.9180 0.6960; 0.3274 0.1709 0.2167; 0.5006 0.4147 0.2163; 0.5046 0.2491 0.4625; 0.3305 0.4975 0.9656; 0.5072 0.7454 0.9594; 0.5028 0.9183 0.2149; 0.5069 0.7529 0.4737; 0.5068 0.9144 0.7194; 0.8370 0.2500 0.9614; 0.6723 0.1620 0.2263; 0.6722 0.9967 0.4661; 0.8348 0.2472 0.4724; 0.6731 0.1625 0.7093; 0.8374 0.4163 0.7142; 0.6729 0.5033 0.9651; 0.8351 0.7482 0.9609; 0.8397 0.9154 0.2214; 0.6719 0.4988 0.4685; 0.8374 0.7521 0.4721; 0.6759 0.6681 0.7121; 0.8386 0.9167 0.7126", "Sc": "0.1533 0.7526 0.9725; 0.3280 0.9975 0.9749; 0.5067 0.2503 0.9779; 0.3384 0.0001 0.4668; 0.3266 0.1711 0.7201; 0.5083 0.4168 0.7209; 0.3347 0.6696 0.2195; 0.3288 0.4927 0.4687; 0.3304 0.6717 0.7181; 0.6760 0.9958 0.9704; 0.8364 0.4113 0.2212; 0.6721 0.6692 0.2227", "N": "0.9975 0.0034 0.2280; 0.1586 0.2522 0.2270; 0.9995 0.1643 0.4808; 0.1501 0.4109 0.4805; 0.9995 0.0031 0.7319; 0.1477 0.2566 0.7331; 0.9968 0.1675 0.9793; 0.1610 0.4189 0.9791; 0.0097 0.5067 0.2318; 0.1526 0.7577 0.2305; 0.9987 0.6639 0.4806; 0.1486 0.9137 0.4749; 0.9977 0.5027 0.7280; 0.1486 0.7587 0.7268; 0.9859 0.6579 0.9800; 0.5029 0.2480 0.2330; 0.3301 0.1836 0.4756; 0.5135 0.4121 0.4761; 0.3264 0.9865 0.7264; 0.5146 0.2414 0.7276; 0.3199 0.1767 0.9816; 0.5038 0.4290 0.9821; 0.3317 0.4869 0.2240; 0.5042 0.7607 0.2355; 0.3302 0.6778 0.4770; 0.5162 0.9128 0.4896; 0.3202 0.4928 0.7328; 0.5151 0.7505 0.7250; 0.3395 0.6647 0.9761; 0.5030 0.9044 0.9715; 0.6716 0.9958 0.2345; 0.8360 0.2375 0.2381; 0.6687 0.1627 0.4747; 0.8350 0.4150 0.4844; 0.6750 0.9996 0.7239; 0.8332 0.2490 0.7222; 0.6836 0.1689 0.9875; 0.8358 0.4134 0.9721; 0.6596 0.4943 0.2307; 0.8466 0.7566 0.2375; 0.6720 0.6650 0.4836; 0.8368 0.9173 0.4801; 0.6836 0.5072 0.7300; 0.8365 0.7528 0.7224; 0.6726 0.6676 0.9730; 0.8500 0.9068 0.9804", "O": "0.1449 0.9256 0.9859", "C": "0.3313 0.9996 0.2256"}}, "run_times": ["one route's r²SCAN+rVV10 relaxations and elastic bands in our DFT code, with starts and steps from PET-MAD (96 atoms): 935 s on 8 vCPUs (Intel Xeon Platinum 8488C).", "a search for paths with PET-MAD, and its r²SCAN+rVV10 saddles in our DFT code, 2 runs (96 atoms): 2,523 to 4,942 s each on 16 vCPUs (AMD EPYC 9755, Intel Xeon 6975P-C).", "r²SCAN+rVV10 single points in our DFT code, with a search for lower electronic states and Bader charges (96 atoms): 817 s on 8 vCPUs (AMD EPYC 9755).", "the phases, bands and saddle relaxed again in r²SCAN, in our DFT code, with steps from PET-MAD (96 atoms): 513 s on 8 vCPUs (AMD EPYC 9755).", "r²SCAN single points in our DFT code, with a search for lower electronic states (96 atoms): 296 s on 8 vCPUs (AMD EPYC 9755).", "the phases, bands and saddle relaxed again in PBEsol, in our DFT code, with steps from PET-MAD (96 atoms): 455 s on 8 vCPUs (AMD EPYC 9755).", "PBEsol single points in our DFT code, with a search for lower electronic states (96 atoms): 87 s on 8 vCPUs (AMD EPYC 9755).", "the phases, bands and saddle relaxed again in LDA, in our DFT code, with steps from PET-MAD (96 atoms): 340 s on 8 vCPUs (AMD EPYC 9755).", "LDA single points in our DFT code, with a search for lower electronic states (96 atoms): 81 s on 8 vCPUs (AMD EPYC 9755).", "HSE06 single points in our DFT code, with a search for lower electronic states (96 atoms): 35 s on one H100.", "r²SCAN+rVV10 single points in our DFT code, with a search for lower electronic states and Berry phases (96 atoms): 487 s on 8 vCPUs (AMD EPYC 9755).", "r²SCAN single points in our DFT code, with a search for lower electronic states and Berry phases (96 atoms): 389 s on 8 vCPUs (AMD EPYC 9755).", "PBEsol single points in our DFT code, with a search for lower electronic states and Berry phases (96 atoms): 97 s on 8 vCPUs (AMD EPYC 9755).", "LDA single points in our DFT code, with a search for lower electronic states and Berry phases (96 atoms): 139 s on 8 vCPUs (AMD EPYC 9755)."]}